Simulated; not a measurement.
{"formula": "HfTaCr", "space_group": "Imma", "property": "optical response and colour of a metal", "method": {"name": "r²SCAN", "program": "dft", "known_error": "In our tests on 21 metals, its reflectance near 633 nm missed the measured one by 4 percentage points in the median, but by 19 to 28 in copper, TiN and AuAl₂, and in an earlier test by 38 in VN."}, "notes": ["The spectrum is that of independent particles, without local fields or spin–orbit coupling. The free electrons' damping isn't calculated, but taken as 0.1 eV. The transitions between bands are smeared by 0.1 eV, and their lifetimes, which would smooth peaks and dips, are left out.", "A reflectance is a flat surface's at normal incidence, and the colour is that of its mirror reflection in daylight. They and ε are means over polarisations. The film is free-standing and has that mean ε, and the sunlight is AM1.5G. The sphere is far smaller than the wavelength, and a value for a range is a mean over photon energy.", "These are the figures of the magnetic order that is given, and can change much with that order. The plasma energy and colour can be far off if the moments are false.", "The lowest plasmon is taken as the first energy at which ε₁ rises through zero with an ε₂ under 2, or under 5 if that zero is sharp. The strongest peak of energy loss can lie far higher. Over 8 eV ε₁ often grazes zero, so the plasmon can be many eV wide, and another zero could have counted. Its energy hasn't been tested against measurement.", "The remaining notes are on the crystal's structure and ground state.", "r²SCAN puts the magnetic metals Cr, Fe and Co too low in energy beside many of their compounds, so one that has been made can seem unstable, most of all where that element is among its competing phases.", "r²SCAN can give a metal moments that are too large, or that the real one lacks, and can choose the wrong order."], "values": {"unscreened_plasma_energy_of_free_electrons_eV": 3.37, "least_unscreened_plasma_energy_over_polarisations_eV": 3.11, "polarisation_of_plasmon_and_onset": "along c", "lowest_plasmon_eV": 19.61, "interband_onset_eV": null, "reflectance_percent": {"450 nm": 56, "550 nm": 62, "633 nm": 61, "650 nm": 61}, "permittivity_at_633_nm": {"ε1": -0.86, "ε2": 31}, "interband_ε2": {"0.5 eV": 67, "0.75 eV": 39, "1 eV": 31, "1.25 eV": 34, "1.5 eV": 38, "2 eV": 31, "3 eV": 15, "5 eV": 9.6}, "plasmonic_quality_−ε1/ε2_at_633_nm": 0.03, "colour_CIELAB": {"L*": 83, "a*": -2, "b*": 5, "C*": 5}, "sunlight_absorbed_by_an_opaque_piece_percent": 39, "daylight_through_a_10_nm_film_percent": 16, "width_of_hyperbolic_range_eV": 0.0, "absorption_of_a_small_sphere_in_water_um2_per_um3": {"400 to 700 nm": 13, "700 to 1350 nm": 3.6}, "mean_interband_ε2_from_800_to_2500_nm": 39}, "structure": {"cell": {"a": 5.233, "b": 5.535, "c": 7.397}, "sites": [["Hf", "4e", 0, 0.25, 0.6243], ["Ta", "4a", 0, 0, 0], ["Cr", "4c", 0.25, 0.25, 0.25]], "relaxed_in": "r²SCAN", "starting_structure": "a guess, made by putting other elements into a structure that a learned potential had relaxed, and scaling its cell"}, "ground_state": {"method": "r²SCAN", "program": "dft", "energy_above_hull_meV_per_atom": 65, "magnetic_order": "antiferromagnetic"}, "notes_on_the_results": {"notes": ["The free electrons' plasma energy is 3.37 eV (3.1 along a, 3.2 along b and 3.7 along c). The plasmon is given for light polarised along c, where the crystal conducts best. That polarisation's ε₁ first rises through zero at 0.85 eV, but with an ε₂ of 35 that is too damped to count as a plasmon. The lowest zero that is sharp, or has little loss, is the plasmon at 19.61 eV.", "Up to 8 eV, the mean ε₂ of the transitions between bands has a local peak of 38 at 1.5 eV. For light polarised along c, the ε₂ of the transitions between bands is already over 1 at 0.3 eV, the lowest energy that is looked at, so no onset is given. A clear window, in which it stays under 1 just above the plasmon, is looked for only where the plasmon lies under 5 eV.", "At 633 nm, by axis, ε is 0.13 + 31i along a, −3.1 + 30i along b and 0.33 + 33i along c.", "The absorption of a small sphere of it in water has no strong, clear peak between 0.5 and 5 eV, but rises to 55 μm² per μm³ by 5 eV. The sphere's plasmon needs ε₁ near −3.5 and a small ε₂.", "From 2.80 eV to 3.30 eV, ε₁ is negative for one polarisation and positive for another, and that is the widest of several such stretches. But to count as hyperbolic it has to be larger in size than ε₂ in both, and no such range is 0.05 eV wide. Within that stretch it comes nearest at 2.96 eV, where ε is −5.5 + 15i along a, 2.3 + 15i along b and −3.8 + 16i along c."]}, "run_times": {"this_property": ["r²SCAN single point with independent-particle optics (6 atoms, 1,024 k-points, 116 bands, k·p interpolation between the k-points, spin-polarised): 1.8 min on 16 vCPUs (AMD EPYC)."]}}